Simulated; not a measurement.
{"formula": "CuGa2AsTe2", "space_group": "I-4m2", "property": "infrared spectrum", "method": {"name": "r²SCAN+rVV10, from the harmonic vibrations at Γ and the Born charges, with the response to a field in r²SCAN", "program": "dft", "known_error": "In our tests of r²SCAN on 200 measured infrared and Raman lines of 41 crystals, half of the frequencies were within 1.6% and nine in ten within 7%, soft ones worst, but no intensity was compared with a measurement."}, "notes": ["By symmetry, the optical modes are 2A1, seen in Raman spectra alone; and 3B2 + 5E, seen in both Raman and infrared spectra.", "The lines are at their harmonic, transverse frequencies. Stability away from Γ wasn't calculated. Intensities are areas, averaged over directions and for a mole of the formula as it's written. A relative one has the largest as 100, and is null where symmetry forbids the line. Brackets give the direction of the field that is absorbed. Only the main shares of the kinetic energy are given. A line with no motion named may still stretch bonds.", "The remaining notes are on the crystal's structure and ground state.", "The ground state's two gaps alone don't show whether spin–orbit coupling has inverted the bands.", "r²SCAN+rVV10 puts Cu's and Ag's filled d levels too high, so such a compound's gap is typically 0.6 to 1.1 eV too narrow, and can close.", "With spin–orbit coupling a gap in r²SCAN+rVV10 is usually too narrow, unless the bands are inverted, so it needn't be nearer the real one than the gap without."], "caution": "Some of these results are doubtful; see the notes after them.", "structure": {"cell": {"a": 4.14, "c": 17.763}, "sites": [["Cu", "2a", 0, 0, 0], ["Ga", "4e", 0, 0, 0.3266], ["As", "2c", 0, 0.5, 0.25], ["Te", "4f", 0, 0.5, 0.582]], "relaxed_in": "r²SCAN+rVV10", "starting_structure": "a calculated one, made by putting other elements into a structure from the Materials Project or the Crystallography Open Database and relaxing it with the learned potential PET-OMat"}, "values": {"infrared_active_lines": 8, "strongest_line_cm-1": 244, "its_intensity_km_per_mol": 389, "total_intensity_km_per_mol": 802, "highest_polar_longitudinal_frequency_cm-1": 262, "lines": [{"frequency_cm-1": 54, "symmetry": "E (⊥ c)", "relative_intensity": 0, "raman_active": true, "kinetic_energy": "Te 46%, Cu 27%, Ga 17%"}, {"frequency_cm-1": 68, "symmetry": "E (⊥ c)", "relative_intensity": 0, "raman_active": true, "kinetic_energy": "Ga 50%, Te 29%, As 21%"}, {"frequency_cm-1": 124, "symmetry": "A1", "relative_intensity": null, "raman_active": true, "kinetic_energy": "Te 81%, Ga 19%"}, {"frequency_cm-1": 143, "symmetry": "B2 (∥ c)", "relative_intensity": 0, "raman_active": true, "kinetic_energy": "Cu 52%, As 28%"}, {"frequency_cm-1": 180, "symmetry": "B2 (∥ c)", "relative_intensity": 7, "raman_active": true, "kinetic_energy": "Te 44%, Cu 36%, As 16%", "motion": "stretches Cu–Te"}, {"frequency_cm-1": 186, "symmetry": "E (⊥ c)", "relative_intensity": 4, "raman_active": true, "kinetic_energy": "Cu 60%, Te 39%", "motion": "stretches Cu–Te"}, {"frequency_cm-1": 198, "symmetry": "E (⊥ c)", "relative_intensity": 48, "raman_active": true, "kinetic_energy": "Ga 61%, Te 37%"}, {"frequency_cm-1": 238, "symmetry": "A1", "relative_intensity": null, "raman_active": true, "kinetic_energy": "Ga 81%, Te 19%"}, {"frequency_cm-1": 244, "symmetry": "E (⊥ c)", "relative_intensity": 100, "raman_active": true, "kinetic_energy": "As 55%, Ga 45%", "motion": "stretches Ga–As"}, {"frequency_cm-1": 252, "symmetry": "B2 (∥ c)", "relative_intensity": 46, "raman_active": true, "kinetic_energy": "Ga 55%, As 42%", "motion": "stretches Ga–As"}]}, "ground_state": {"method": "r²SCAN+rVV10", "program": "dft", "energy_above_hull_meV_per_atom": 17, "magnetic_order": "none"}, "notes_on_the_results": {"notes": ["The Born charges, as means over directions and each element's atoms, are 0.71 for Cu, 2.33 for Ga, −2.22 for As and −1.57 for Te.", "Spin–orbit coupling may invert the bands, and these values, which leave it out, could then be far off."]}, "run_times": {"this_property": ["r²SCAN+rVV10 finite-difference Γ-point phonons with their ground state (6 atoms, 243 k-points): 95 s on 16 vCPUs (AMD EPYC).", "r²SCAN DFPT permittivity and Born charges with their ground state (6 atoms, 243 k-points, 1,176-point non-uniform k-mesh for the field's response in a reduced basis): 2.6 min on 16 vCPUs (AMD EPYC).", "Together these used 67 vCPU-minutes."]}}